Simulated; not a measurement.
{"material": "amorphous SiO₂/largely crystalline HfO₂ with an oxide layer of 75% In and 25% La", "family": "dipole layers between amorphous silica and largely crystalline hafnia", "design": {"dopant": "La", "codopant": "In", "share": 75}, "added_cations_1e14_per_cm2": {"In": 5.44, "La": 1.81}, "method": "Learned potentials made this structure. NEP89 quenched the two films, and PET-MAD relaxed them, and then, with every mass set to 25 u, melted the middle of the stack at 5000 K, held it at 3200 K for 4.5 ps, cooled it to 1400 K in 9 ps and then to 100 K, and relaxed it. r²SCAN at 500 eV (PAW, Γ point, dipole correction) then relaxed it for up to 12 steps, towards 0.12 eV/Å. Atoms tagged 0 stayed where the potentials put them, and those tagged 2 moved as one body. The undoped stacks' and crystalline oxides' values were calculated beforehand in the DFT code, with the same PAW files. A threshold shift is the vacuum step of a blank, which is the same stack with a layer of HfO₂, less this stack's.", "check_against_measurements": "This method missed its check: for six elements, differences between mean shifts were 0.32 V off, where 0.25 was allowed and predicting no change gives 0.44. That supports a large change's direction, and not its size. The other quantities are unchecked. No measured shift was compared for In.", "limits": "There is no silicon channel, gate metal or fixed charge, and the layer was put at the interface by hand. The potentials have no explicit long-range electrostatics. PET-MAD's energies favour large dipoles more than r²SCAN's do, so it probably exaggerates differences between layers. The slab's free faces can set its gap. The melt's height is fixed by an assumed volume for each oxide, which the added thickness mostly repeats.", "note": "This is one small glass. Its step scatters from glass to glass by 0.6 to 1.2 V, depending on the layer, so only the mean of many is a prediction. A state's shares are as the DFT code divides it among the atoms, and another division would give other shares.", "zero_of_the_shifts": "The blank only adds HfO₂ to HfO₂, which should shift nothing, yet its vacuum step lies 0.26 ± 0.05 V from that of the stack with no layer, for an unknown cause. So the zero of these shifts is unsure by about that much, and those from the blank were mostly more negative than the measured ones. This layer's mean shift is negative from the blank and positive from the stack with no layer, so the calculation doesn't show which way it moves a threshold.", "threshold_shift_of_all_cells_V": {"mean": -0.252, "standard_error": 0.069, "cells": 127, "mean_from_the_stack_with_no_layer": 0.016}, "r2SCAN": {"vacuum_step_hafnia_less_silica_eV": -1.041, "slab_gap_eV": 3.009, "highest_filled_state_shares": {"O": 0.95, "Si": 0.02, "Hf": 0.01, "La": 0.0, "In": 0.01}, "lowest_empty_state_shares": {"O": 0.54, "Si": 0.02, "Hf": 0.04, "La": 0.01, "In": 0.39}, "threshold_shift_V": 0.245, "largest_force_left_eV_per_angstrom": 0.601, "dopants": {"In": {"effective_coordination_number": 4.73, "oxygen_bond_angstrom": 2.139, "share_of_its_oxygens_on_Si": 0.5, "share_of_its_oxygens_on_Hf": 0.35}, "La": {"effective_coordination_number": 5.76, "oxygen_bond_angstrom": 2.493, "share_of_its_oxygens_on_Si": 0.45, "share_of_its_oxygens_on_Hf": 0.36}}, "Si_O_Si_bridges": 42, "oxygens_on_one_Si": 12, "O_O_bonds": 0}, "structure_from_the_learned_potentials": {"cell_angstrom": [10.5, 10.5, 29.0], "elements": "O Si O O Si O O O Si O O O Si Si O O Si O O Si Si Si O O O O O O O Si Si O O Si O Si Si O Si O O O O O O O Si O O Si O Si O Si O Si O O O Si O O O Si O O Si Si O O O O O O Hf O O Hf O Hf O Hf O O Hf O O O O O O Hf O O Hf Hf O O Hf O Hf O O O O O O Hf Hf Hf O Hf O Hf Hf O Hf O O O O Hf O O O Hf Hf O O Hf O O O Hf O O Hf O O O Hf O O O La O O In La In O O O O In O O O O In O In O In", "tags": "11101001111001111000000001101101110011010000100011111010011010010000101122212222121121212211212111112211211111222112112211221221122212111222122111111111111111111111", "positions_angstrom": [[5.039, 5.317, 13.44], [6.874, 10.341, 15.015], [6.009, 6.219, 9.081], [5.727, 4.44, 7.326], [5.589, 8.576, 11.144], [9.86, 3.636, 5.926], [4.069, 10.345, 7.665], [6.827, 6.292, 16.188], [1.044, 1.647, 11.696], [6.805, 3.866, 9.696], [5.433, 7.688, 12.454], [3.89, 1.062, 5.322], [5.192, 7.603, 6.11], [5.038, 1.92, 15.622], [0.533, 5.111, 9.899], [3.191, 5.783, 9.27], [1.571, 6.12, 9.245], [2.062, 2.992, 5.675], [9.553, 6.292, 6.084], [6.739, 4.906, 8.484], [4.602, 10.347, 6.12], [10.162, 10.208, 6.552], [0.714, 2.523, 7.863], [4.682, 3.587, 5.238], [3.867, 2.398, 7.581], [0.03, 7.244, 16.187], [2.541, 1.146, 12.161], [0.279, 1.008, 5.755], [9.542, 2.856, 9.619], [8.449, 8.655, 9.486], [3.622, 2.554, 5.961], [1.459, 7.506, 10.022], [5.442, 3.216, 11.831], [5.626, 3.805, 13.351], [6.201, 0.14, 6.287], [4.479, 6.776, 8.954], [0.662, 8.395, 11.131], [0.563, 0.993, 10.241], [4.22, 1.172, 8.607], [3.142, 0.719, 9.725], [7.399, 4.626, 5.35], [4.439, 8.884, 5.412], [8.222, 4.952, 7.797], [5.248, 6.187, 5.316], [5.506, 1.651, 9.468], [1.017, 6.368, 7.792], [5.783, 4.693, 5.734], [9.318, 7.638, 8.42], [9.408, 4.307, 11.9], [10.344, 3.867, 10.658], [4.705, 9.971, 11.428], [3.163, 0.003, 11.179], [10.464, 1.463, 12.85], [8.778, 4.847, 6.251], [7.289, 10.262, 16.567], [7.301, 9.563, 6.79], [8.658, 9.953, 6.011], [9.71, 8.938, 10.542], [2.009, 9.33, 11.443], [10.303, 7.266, 7.176], [3.606, 1.918, 16.414], [10.142, 0.188, 8.106], [4.367, 7.405, 7.481], [6.325, 2.576, 10.57], [7.586, 9.566, 8.393], [0.325, 8.695, 6.522], [10.347, 1.604, 8.874], [0.586, 2.57, 6.247], [1.197, 3.223, 11.312], [6.732, 8.081, 6.388], [7.5, 1.721, 11.201], [4.453, 7.875, 10.133], [8.716, 9.416, 21.747], [5.216, 6.693, 21.946], [1.717, 8.167, 23.332], [7.026, 0.036, 19.997], [3.458, 1.772, 23.756], [10.463, 0.331, 22.226], [5.209, 4.164, 21.75], [10.463, 5.58, 22.233], [10.4, 5.311, 20.038], [5.218, 8.167, 23.337], [1.247, 5.01, 17.925], [1.653, 10.432, 18.121], [6.964, 0.329, 22.233], [5.132, 0.299, 18.23], [6.962, 1.769, 23.761], [10.437, 2.763, 19.995], [10.466, 9.462, 23.699], [1.714, 6.693, 21.944], [10.088, 4.045, 15.14], [8.68, 3.876, 19.541], [1.713, 1.443, 21.94], [1.827, 7.599, 18.063], [8.71, 2.916, 23.337], [1.761, 9.064, 19.645], [3.393, 0.053, 20.099], [8.596, 7.743, 17.91], [6.882, 6.527, 18.352], [5.264, 5.188, 18.226], [1.71, 2.915, 23.334], [6.969, 9.463, 23.71], [6.939, 8.001, 19.824], [3.32, 5.299, 20.018], [3.466, 7.023, 23.756], [1.54, 2.476, 17.991], [3.566, 2.801, 19.483], [5.246, 3.914, 19.714], [3.275, 1.183, 18.302], [5.231, 9.242, 19.591], [10.463, 1.768, 23.757], [3.464, 5.58, 22.231], [8.715, 6.694, 21.945], [3.612, 6.538, 18.358], [1.604, 3.934, 19.579], [8.713, 1.446, 21.944], [10.434, 6.588, 18.252], [4.701, 2.99, 14.431], [3.468, 9.465, 23.708], [10.467, 7.021, 23.76], [8.974, 10.452, 18.239], [8.681, 9.102, 19.651], [5.221, 9.414, 21.751], [5.214, 1.442, 21.947], [7.037, 5.284, 20.083], [8.717, 8.167, 23.334], [6.963, 5.578, 22.234], [6.832, 2.763, 19.49], [3.534, 8.056, 19.873], [3.463, 0.329, 22.23], [6.954, 4.211, 23.711], [1.72, 9.414, 21.747], [6.244, 2.362, 16.628], [5.21, 2.917, 23.336], [8.862, 2.433, 18.025], [0.052, 0.015, 20.187], [7.174, 1.12, 18.053], [8.705, 4.166, 21.753], [6.968, 7.019, 23.762], [1.711, 4.164, 21.75], [10.472, 1.267, 18.607], [10.456, 4.211, 23.707], [3.459, 4.214, 23.708], [3.245, 5.793, 16.492], [3.154, 6.723, 12.446], [7.13, 8.497, 10.53], [5.362, 0.473, 14.935], [8.154, 4.644, 15.584], [1.883, 3.86, 15.862], [1.993, 7.176, 15.579], [0.558, 7.44, 12.43], [6.948, 8.716, 14.65], [7.193, 3.643, 13.871], [8.642, 5.184, 17.938], [8.529, 2.13, 12.915], [7.926, 0.627, 14.14], [10.444, 8.001, 19.732], [3.569, 7.791, 14.416], [1.747, 5.562, 14.05], [10.242, 5.562, 13.401], [8.557, 6.329, 14.26], [5.626, 7.074, 14.521], [5.209, 7.783, 18.016], [8.525, 7.822, 15.726]]}, "structure_after_r2SCAN": {"cell_angstrom": [10.5, 10.5, 29.0], "elements": "O Si O O Si O O O Si O O O Si Si O O Si O O Si Si Si O O O O O O O Si Si O O Si O Si Si O Si O O O O O O O Si O O Si O Si O Si O Si O O O Si O O O Si O O Si Si O O O O O O Hf O O Hf O Hf O Hf O O Hf O O O O O O Hf O O Hf Hf O O Hf O Hf O O O O O O Hf Hf Hf O Hf O Hf Hf O Hf O O O O Hf O O O Hf Hf O O Hf O O O Hf O O Hf O O O Hf O O O La O O In La In O O O O In O O O O In O In O In", "tags": "11101001111001111000000001101101110011010000100011111010011010010000101122212222121121212211212111112211211111222112112211221221122212111222122111111111111111111111", "positions_angstrom": [[4.652, 5.189, 13.238], [6.548, 10.18, 14.676], [5.995, 6.205, 9.113], [5.727, 4.44, 7.326], [5.479, 8.572, 11.06], [9.86, 3.636, 5.926], [4.069, 10.345, 7.665], [6.407, 6.236, 15.838], [0.893, 1.565, 11.754], [6.777, 3.832, 9.664], [5.174, 7.494, 12.201], [3.89, 1.062, 5.322], [5.192, 7.603, 6.11], [4.564, 1.639, 15.187], [0.678, 4.843, 9.739], [3.2, 5.793, 9.303], [1.566, 6.042, 9.222], [2.062, 2.992, 5.675], [9.553, 6.292, 6.084], [6.739, 4.906, 8.484], [4.602, 10.347, 6.12], [10.162, 10.208, 6.552], [0.714, 2.523, 7.863], [4.682, 3.587, 5.238], [3.867, 2.398, 7.581], [-0.422, 7.002, 15.799], [2.428, 1.116, 12.162], [0.279, 1.008, 5.755], [9.447, 2.791, 9.555], [8.396, 8.637, 9.481], [3.622, 2.554, 5.961], [1.32, 7.312, 10.168], [5.178, 3.12, 11.627], [5.243, 3.685, 13.156], [6.201, 0.14, 6.287], [4.479, 6.776, 8.954], [0.566, 8.42, 11.136], [0.539, 1.003, 10.24], [4.22, 1.172, 8.607], [3.136, 0.786, 9.738], [7.399, 4.626, 5.35], [4.439, 8.884, 5.412], [8.222, 4.952, 7.797], [5.248, 6.187, 5.316], [5.574, 1.558, 9.413], [1.017, 6.368, 7.792], [5.783, 4.693, 5.734], [9.318, 7.638, 8.42], [9.139, 4.566, 11.536], [10.201, 3.84, 10.579], [4.637, 9.966, 11.452], [3.103, 0.014, 11.164], [10.34, 1.242, 12.899], [8.778, 4.847, 6.251], [6.595, 9.73, 16.252], [7.301, 9.563, 6.79], [8.658, 9.953, 6.011], [9.652, 8.97, 10.507], [1.94, 9.329, 11.304], [10.303, 7.266, 7.176], [3.103, 1.485, 15.904], [10.142, 0.188, 8.106], [4.367, 7.405, 7.481], [6.298, 2.542, 10.544], [7.586, 9.566, 8.393], [0.325, 8.695, 6.522], [10.347, 1.604, 8.874], [0.586, 2.57, 6.247], [0.888, 3.185, 11.529], [6.732, 8.081, 6.388], [7.462, 1.817, 11.343], [4.398, 8.035, 9.932], [8.213, 9.051, 21.28], [4.714, 6.328, 21.479], [1.214, 7.802, 22.865], [6.563, -0.298, 19.528], [2.956, 1.406, 23.289], [9.96, -0.034, 21.759], [4.707, 3.799, 21.283], [9.96, 5.215, 21.766], [9.892, 4.958, 19.573], [4.716, 7.801, 22.87], [0.657, 4.621, 17.43], [1.158, 10.066, 17.65], [6.462, -0.036, 21.766], [4.622, -0.033, 17.831], [6.459, 1.404, 23.294], [9.956, 2.409, 19.518], [9.964, 9.097, 23.232], [1.212, 6.328, 21.477], [9.51, 3.678, 14.48], [8.186, 3.525, 19.087], [1.21, 1.078, 21.473], [1.367, 7.239, 17.64], [8.208, 2.551, 22.87], [1.282, 8.723, 19.197], [2.867, -0.289, 19.635], [8.162, 7.409, 17.555], [6.4, 6.246, 17.944], [4.813, 4.866, 17.784], [1.208, 2.55, 22.866], [6.467, 9.098, 23.242], [6.457, 7.687, 19.404], [2.818, 4.932, 19.554], [2.963, 6.658, 23.289], [1.057, 2.124, 17.506], [3.087, 2.464, 18.963], [4.766, 3.558, 19.247], [2.774, 0.823, 17.814], [4.73, 8.902, 19.148], [9.96, 1.403, 23.29], [2.961, 5.215, 21.764], [8.212, 6.328, 21.478], [3.171, 6.19, 17.954], [1.103, 3.576, 19.087], [8.21, 1.081, 21.477], [9.965, 6.264, 17.832], [4.221, 2.842, 14.134], [2.966, 9.1, 23.24], [9.965, 6.655, 23.293], [8.506, 10.089, 17.703], [8.229, 8.783, 19.193], [4.719, 9.048, 21.284], [4.712, 1.077, 21.48], [6.568, 4.933, 19.625], [8.214, 7.802, 22.867], [6.461, 5.213, 21.767], [6.344, 2.407, 19.071], [3.044, 7.708, 19.455], [2.961, -0.036, 21.763], [6.451, 3.846, 23.244], [1.218, 9.049, 21.279], [5.682, 1.996, 16.307], [4.708, 2.552, 22.868], [8.35, 2.088, 17.592], [-0.476, -0.328, 19.706], [6.674, 0.764, 17.635], [8.202, 3.8, 21.286], [6.465, 6.654, 23.294], [1.208, 3.799, 21.283], [9.978, 0.921, 18.118], [9.953, 3.846, 23.24], [2.956, 3.849, 23.241], [2.737, 5.428, 16.133], [2.884, 6.537, 12.255], [7.062, 8.488, 10.522], [5.067, 0.326, 14.364], [7.769, 4.57, 15.264], [1.482, 3.549, 15.366], [1.595, 6.982, 15.287], [0.374, 7.569, 12.494], [6.73, 8.664, 14.039], [6.748, 3.521, 13.767], [8.141, 4.845, 17.445], [8.462, 2.144, 13.139], [7.78, 0.63, 14.343], [9.989, 7.656, 19.324], [3.247, 7.626, 14.229], [1.34, 5.386, 13.774], [9.874, 5.651, 13.124], [8.146, 6.248, 13.98], [5.317, 7.015, 14.232], [4.716, 7.471, 17.601], [8.117, 7.8, 15.409]]}, "run_times": ["melt and quench of 2 cells with the learned potential PET-MAD, 64 runs (164 atoms): 2,007 to 5,425 s each on 4 vCPUs (AMD EPYC, Intel Xeon).", "r²SCAN relaxation, 127 runs (164 atoms): 134 to 1,088 s each on 16 vCPUs (AMD EPYC, Intel Xeon).", "HSE06 single point, 4 runs (164 atoms): 428 to 749 s each on 16 vCPUs (AMD EPYC)."]}